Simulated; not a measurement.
{"formula": "Rb4Mg2PbSn", "space_group": "Amm2", "property": "relaxed structure and formation energy", "method": {"name": "r²SCAN", "program": "dft", "known_error": "On alloys and other crystals with few anions or none in our tests, it missed measured formation enthalpies by 0.05 eV per atom and volumes by 1.5% on average. Its competing phases and elements may have used any of our builds. Put on one zero, their energies agreed within 0.13 meV per atom in nine of ten, but about one magnetic run in fifty ended in another state."}, "notes": ["A learned potential took the relaxation's first steps, and DFT finished it. No distortion of lower symmetry was looked for, except any that an order of spins or orbitals brings, so the crystal may be unstable against one.", "The values with spin–orbit coupling rest on a further run, with no atom moved. All the others leave it out.", "The hull is built from a list of measured and predicted phases of these elements, in the same method. Most of those were relaxed by a learned potential and then loosely by DFT, which in a few left the potential's cell as it was.", "Without spin–orbit coupling, which lowers free atoms of Tl, Pb, Bi and Po, the cohesive energy is too high.", "A label such as Rb1 counts that element's sites, in the structure's order.", "The formation energy is relative to bcc Rb, hcp Mg, fcc Pb and grey Sn.", "Our list of phases has no other structure of this formula, so none was compared.", "Without spin–orbit coupling, the gap in r²SCAN of a compound of Pb, Bi or Po can be far wider than the real one, as it is in PbTe and Bi₂Te₃."], "caution": "Some of these results are doubtful; see the notes after them.", "structure": {"cell": {"a": 6.723, "b": 11.582, "c": 8.994}, "sites": [["Rb", "4d", 0, 0.1688, 0], ["Rb", "4e", 0.5, 0.1706, 0.2731], ["Mg", "4c", 0.2511, 0, 0.6397], ["Pb", "2a", 0, 0, 0.387], ["Sn", "2b", 0.5, 0, 0.8881]], "relaxed_in": "r²SCAN", "before_relaxation": {"source": "a calculated one from the Open Quantum Materials Database", "space_group": "Amm2", "cell": {"a": 6.733, "b": 11.553, "c": 9.038}, "sites": [["Rb", "4d", 0, 0.1709, 0], ["Rb", "4e", 0.5, 0.1715, 0.2776], ["Mg", "4c", 0.2513, 0, 0.6407], ["Pb", "2a", 0, 0, 0.3853], ["Sn", "2b", 0.5, 0, 0.8904]]}}, "values": {"formation_energy_eV_per_atom": -0.23, "energy_above_hull_meV_per_atom": 0, "cohesive_energy_eV_per_atom": 1.79, "band_gap_eV": 0.25, "gap_is_direct": false, "least_direct_gap_eV": 0.48, "density_g_per_cm3": 3.4, "volume_Å3_per_atom": 43.77, "magnetic_order": "none", "formation_energy_with_spin_orbit_eV_per_atom": -0.239, "band_gap_with_spin_orbit_eV": 0.24, "least_direct_gap_with_spin_orbit_eV": 0.38, "dimensions_of_bonding": 3, "is_polar": true, "nearest_neighbours_Å": {"Mg–Sn": 2.79, "Mg–Pb": 2.83, "Rb–Rb": 3.91, "Rb–Sn": 3.95}, "neighbours": {"Rb1": "7 Rb (5 at 3.91 to 4.35 and 2 at 4.87 Å), 2 Pb at 3.97 and 3.99 Å, 2 Sn at 4.02 Å and 4 Mg (2 at 4.14 and 2 at 4.37 Å)", "Rb2": "2 Sn at 3.95 and 3.99 Å, 7 Rb at 3.95 to 4.86 Å, 2 Pb at 4.03 Å and 4 Mg (2 at 4.19 and 2 at 4.34 Å)", "Mg": "1 Sn at 2.79 Å, 1 Pb at 2.83 Å (Sn–Mg–Pb 180°), 2 Mg at 3.35 and 3.38 Å and 8 Rb at 4.14 to 4.37 Å", "Pb": "2 Mg at 2.83 Å (73° apart) and 8 Rb (2 at 3.97, 2 at 3.99 and 4 at 4.03 Å)", "Sn": "2 Mg at 2.79 Å (74° apart) and 8 Rb (2 at 3.95, 2 at 3.99 and 4 at 4.02 Å)"}, "lowest_mixture_of_other_formulas": [{"formula": "Rb2MgPb", "space_group": "Cmcm", "share_of_atoms": 0.5, "formation_energy_eV_per_atom": -0.227, "structure_is_from": "OQMD"}, {"formula": "Rb2MgSn", "space_group": "Cmcm", "share_of_atoms": 0.5, "formation_energy_eV_per_atom": -0.233, "structure_is_from": "OQMD"}], "energy_above_that_mixture_meV_per_atom": 0}, "notes_on_the_results": {"notes": ["With a gap as narrow as this crystal's, r²SCAN can put the wrong valley lowest, as it does in Ge.", "No moments survive from a start with parallel spins.", "The band gap is indirect, from the zone-boundary point k = (0, 1, 0) to Γ. The least direct gap lies at Γ. Here k is in the reciprocal axes of the conventional cell.", "Spin–orbit coupling changes the gap by at most a third, and on average narrows the direct gaps by under a third of the least one, so the bands are taken not to be inverted by it."]}, "run_times": {"relaxation_and_ground_state": ["The learned potential PET-MAD, first guess at the structure, which DFT may not use (8 atoms): 15 s on 4 vCPUs (Intel Xeon).", "r²SCAN single point, 4 runs (8 atoms, 36 k-points): from 12 s to 36 s (spin-polarised) on 4 vCPUs (Intel Xeon), summing to 86 s.", "r²SCAN relaxation (8 atoms, 75 k-points, 5 steps): 36 s on 4 vCPUs (Intel Xeon).", "r²SCAN relaxation (8 atoms, 144 k-points, 3 steps): 6 s on 16 vCPUs (AMD EPYC).", "r²SCAN single point with band energies (8 atoms, 72 k-points, bands at 86 k-points): 30 s on 16 vCPUs (Intel Xeon).", "r²SCAN single point with band energies (8 atoms, 72 k-points, bands at 8 k-points): 21 s on 4 vCPUs (Intel Xeon).", "r²SCAN+SOC single point with band energies, 2 runs (8 atoms, 36 k-points): 7 s (bands at 11 k-points) and 9 s (with a search for the band edges over many further k-points) on 16 vCPUs (AMD EPYC).", "Together these used 24 vCPU-minutes."]}}